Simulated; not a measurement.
{"formula": "TaON", "space_group": "P2_1/c", "property": "point defect", "of": {"defect": "N vacancy"}, "method": {"name": "HSE06 supercell at one k-point, with the atoms relaxed from where r²SCAN left them after a search in PBEsol, and corrected for its size, with r²SCAN's changes of energy in a larger supercell of 192 atoms", "program": "VASP 6.6.1, with our DFT code for the band gap and the permittivities, and pydefect 0.10.1 for the correction", "known_error": "Seven anion vacancies' levels were 0.5 eV from measured ones on average; those tests had no larger supercell and no relaxation in the hybrid."}, "notes": ["Charges from +3 to +1 were calculated, in a supercell of 96 atoms whose images lie 10.4 Å apart. There, at one mean-value k-point, away from Γ, VASP relaxed six defect structures with PBEsol, and then, with r²SCAN, the best at each charge that the defect held. A relaxation stops, often at its first step in the second functional, once it is predicted to gain under 4 meV more in the first or 8 meV in the second, and that gain is counted. One that runs out of steps may have up to 50 meV left. The size correction (after Kumagai and Oba) uses a static permittivity of 19 to 33 by axis.", "In such a compound of Ta, HSE06's gap may be too wide as well as too narrow, and the levels' depths err with it.", "The remaining notes are on the crystal's structure and ground state.", "The gap in r²SCAN is typically 20 to 30% too narrow, by our tests."], "caution": "Some of these results are doubtful; see the notes after them.", "values": {"host_band_gap_eV": 3.15, "stable_charges": null, "transition_levels": [{"charges": "+3/+1", "above_valence_band_eV": 1.78, "below_conduction_band_eV": 1.37}, {"charges": "+1/0", "above_valence_band_eV": null, "below_conduction_band_eV": null}]}, "structure": {"cell": {"a": 4.972, "b": 5.035, "c": 5.186, "beta": 99.64}, "sites": [["Ta", "4e", 0.207, 0.0453, 0.2839], ["O", "4e", 0.4378, 0.1742, 0.653], ["N", "4e", 0.0557, 0.744, 0.5211]], "relaxed_in": "r²SCAN", "starting_structure": "a measured one from the Crystallography Open Database"}, "ground_state": {"method": "r²SCAN", "program": "our DFT code", "energy_above_hull_meV_per_atom": 0, "magnetic_order": "none"}, "notes_on_the_results": {"notes": ["VASP then relaxed the perfect cell and three of the defect's structures in HSE06, on the same lattice. The perfect cell's atoms moved by up to 0.01 Å, which gained 0.03 eV, and the defect's structures were given the same moves beforehand. The valence-band top is the perfect cell's highest level, moved by r²SCAN's step from its k-point to the true top. The gap of 3.15 eV is HSE06's by our DFT code on r²SCAN's structure, plus the 0.03 eV by which relaxing widened it at the cell's k-point. These values leave out spin–orbit coupling, which hardly changes the ground state's gap.", "The study in r²SCAN has these doubts. With the Fermi level at the valence-band top, O on N's site and a distant vacancy of O together cost 0.6 eV less, so there this vacancy may turn into such a pair. No charge more negative than +1 was calculated. The defect may rearrange again to take more carriers, so which of those are stable isn't known. The hybrid started only from its structures, so a level beside a charge of 0 isn't settled here either.", "With r²SCAN, VASP also relaxed the states that are stable or nearly so in a larger supercell, of 192 atoms whose images lie 13.1 Å apart, and corrected them likewise. That changed their energies by +0.03 eV at +3, +0.05 eV at +2 and +0.08 eV at +1. HSE06 wasn't run in that cell, and its energies at those charges are given the same changes.", "As the Fermi level rises through the gap, the defect's charge seems to go from +3 to +1, then 0. (+3/+1) lies 1.78 eV above the valence-band top and 1.37 eV below the conduction-band bottom. It takes more than one electron at once, but there the charge +2 lies 0.05 eV higher, so near that a negative U isn't shown. (+1/0) isn't settled: at a charge of 0, its electron might trap itself in so polar a crystal, and no distortion that would trap it was calculated. It isn't known whether the defect can turn negative.", "Counting from the valence-band top, the study from r²SCAN's energies, in HSE06's gap of 3.12 eV on r²SCAN's structure, has (+3/+1) at 1.75 eV; (+1/0) not settled. Not all of that study's levels are settled.", "At a charge of +3, its 4 nearest Ta (at first 2.05 to 2.17 Å away) move about 0.2 Å outwards, and its nearest O (at first 2.49 Å away) moves about 0.2 Å inwards. At a charge of +1, its 4 nearest Ta (at first 2.05 to 2.17 Å away) move about 0.05 Å outwards, and its nearest O (at first 2.49 Å away) moves about 0.05 Å inwards.", "The defect's own relaxation in HSE06 gained 0.02 eV at +3, 0.01 eV at +2 and 0.01 eV at +1.", "The following capture's numbers are only for information, and aren't settled, since one of its two states isn't counted as stable. At a charge of +1 the defect can capture a hole from the valence-band top, which frees 1.73 eV. The atoms then move, by 2.5 amu^½ Å in mass-weighted distance, and give 0.67 eV to phonons, so the emission peaks at 1.07 eV. Of that relaxation, 0.18 eV is the correction for the cell's size, mostly for the ions' polarisation beyond it. The motion and its forces are only those within the cell. By the forces that set off that motion, the phonons' mean energy is 56 meV, and so the Huang–Rhys factor is 12. That makes the band 0.45 eV wide at half its height in the cold, and 0.51 eV at 300 K. The two states' parabolas cross 0.43 eV up, which is the classical barrier to capture without light. Any error in HSE06's gap passes into these energies. This capture is at the level (+2/+1), 1.73 eV above the valence-band top and 1.42 eV below the conduction-band bottom. That isn't among the levels above, since the state at a charge of +2 misses being stable by 0.05 eV where it comes nearest. In that state, with one unpaired electron and 61% of the atoms' spin on three Ta, its 4 nearest Ta (at first 2.05 to 2.17 Å away) move about 0.1 Å outwards, and its nearest O (at first 2.49 Å away) moves about 0.1 Å inwards.", "The remaining notes are on the crystal's structure and ground state.", "Only estimates put some other structures of this formula higher, so one may still be lower. They rest partly on a stored DFT result in ABINIT's r²SCAN, shifted by a fit to the scale of our DFT code's r²SCAN, and partly on a structure that a learned potential relaxed, and DFT didn't."]}, "run_times": {"this_property": ["Our DFT code, r²SCAN single point (12 atoms, 80 k-points): 8 s on 4 vCPUs (AMD EPYC).", "Our DFT code, HSE06 single point with band energies (12 atoms, 80 k-points, bands at 5 k-points): 49 s on 16 vCPUs (AMD EPYC).", "Our DFT code, r²SCAN single point with band energies (12 atoms, 160 k-points, bands at 4 k-points): 14 s on 4 vCPUs (AMD EPYC).", "Our DFT code, r²SCAN DFPT Γ-point phonons, permittivity and Born charges with their ground state (12 atoms, 120 k-points, further k-points of its own for the field's response): 18 s on 16 vCPUs (AMD EPYC).", "pydefect, finite-size charge corrections, 17 runs: 2 to 3 s each on 4 vCPUs, summing to 39 s.", "Its runs, timed or not, include those on the perfect crystal, and the semilocal search for the defect's structures."]}}